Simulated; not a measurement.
{"formula": "CsRb2KI4", "space_group": "P2/m", "property": "orbital make-up of the electronic states", "method": {"name": "r²SCAN+rVV10, with Löwdin's projections of the states", "program": "our DFT code", "known_error": "In our tests on 61 crystals, our DFT code and VASP agreed within 0.05 eV on a centre and 1 point on a share nine times in ten, but another choice of orbitals often changes a share by 10 to 60% of itself, and typically moves a centre by 0.1 eV, or by 0.3 for an early metal's d and 0.7 for a metal's p."}, "notes": ["Our DFT code projects the states on free atoms' orbitals, made orthogonal by Löwdin's method, and our own script averages over energy, so counts and shares are approximate.", "A shell's centre is the mean energy of the middle 80% of its filled states, over all its element's atoms, and its marks are the means around their 10% and 90% points. Its count includes its share of the bonds, so a formally empty shell has one too.", "Energies are from the valence-band top, and states are counted down to −17 eV. A shell may have gaps between its marks, so its centre is a mean and needn't be a level. Weight in a distant band can pull a mark far out, and the centre too.", "The shares of the highest filled and the lowest empty state are means over any states that are degenerate with them. Those within 0.3 eV can differ, since a flatter band nearby can outweigh that state.", "The empty d shell of Cs isn't projected on, so the other atoms' shares take in part of that weight.", "These states are calculated without spin–orbit coupling, which would split Cs 5p, I 5p and Rb 4p.", "The remaining notes are on the crystal's structure and ground state.", "The gap of a halide in r²SCAN+rVV10 is typically 25 to 35% too narrow, by our tests.", "With spin–orbit coupling a gap in r²SCAN+rVV10 is usually too narrow, so it needn't be nearer the real one than the gap without."], "caution": "Some of these results are doubtful; see the notes after them.", "structure": {"cell": {"a": 8.972, "b": 5.179, "c": 9.011, "beta": 109.37}, "sites": [["Cs", "1a", 0, 0, 0], ["Rb", "1e", 0.5, 0.5, 0], ["Rb", "1g", 0.5, 0, 0.5], ["K", "1f", 0, 0.5, 0.5], ["I", "2m", 0.2472, 0, 0.7375], ["I", "2n", 0.256, 0.5, 0.2644]], "relaxed_in": "r²SCAN+rVV10", "starting_structure": "a calculated one from the Alexandria database"}, "values": {"filled_shells": {"Cs 5p": {"electrons_per_atom": 6.0, "centre_eV": -6.75, "lower_mark_eV": -6.8, "upper_mark_eV": -6.7}, "Rb 4p": {"electrons_per_atom": 6.0, "centre_eV": -9.41, "lower_mark_eV": -9.7, "upper_mark_eV": -9.2}, "K 3p": {"electrons_per_atom": 6.0, "centre_eV": -12.41, "lower_mark_eV": -12.5, "upper_mark_eV": -12.4}, "I 5p": {"electrons_per_atom": 5.8, "centre_eV": -0.46, "lower_mark_eV": -0.9, "upper_mark_eV": -0.2}}, "shares_within_0.3_eV_of_the_valence_band_top_percent": {"I 5p": 98, "the rest": 2}, "shares_within_0.3_eV_of_the_conduction_band_bottom_percent": {"I 5p": 2, "the rest": 98}, "shares_of_the_highest_filled_state_percent": {"I 5p": 99, "the rest": 1}, "shares_of_the_lowest_empty_state_percent": {"the rest": 100}}, "ground_state": {"method": "r²SCAN+rVV10", "program": "our DFT code", "energy_above_hull_meV_per_atom": 21, "magnetic_order": "none"}, "notes_on_the_results": {"notes": ["The highest energy at which Cs 5p holds most of the states is −6.68 eV, and the next band begins 5.50 eV above that. The highest energy at which Rb 4p holds most of the states is −9.13 eV, and the next band begins 2.30 eV above that. The highest energy at which K 3p holds most of the states is −12.38 eV, and the next band begins 1.60 eV above that.", "The rest of the states lies in shells that aren't named, such as most elements' outer s, or in no orbital, as between the atoms. At the conduction-band bottom it is so large that the named shells are a poor description. Most metals' empty p shells aren't projected on, so their neighbours' counts and shares take in part of that weight."]}, "run_times": {"this_property": ["Our DFT code, r²SCAN+rVV10 single point with density of states (8 atoms, 45 k-points, 539-point k-mesh for the density of states): 43 s on 16 vCPUs (Intel Xeon)."]}}